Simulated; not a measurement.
{"formula": "Mg2Cd2Te3Se", "space_group": "C2", "property": "point defect", "of": {"defect": "Te vacancy", "site": ["Te", "2a", 0, 0.2572, 0]}, "method": {"name": "r²SCAN+rVV10 supercell at one k-point, searched from several starting structures in PBEsol, corrected for its size, and set against HSE06's band edges", "program": "VASP 6.6.1, with our DFT code for the band edges and the permittivity, and pydefect 0.10.1 for the correction", "known_error": "Seven anion vacancies' levels were 0.6 eV from measured ones on average; formation energies were 0.5 eV off for Schottky and Frenkel pairs, nearly all in halides, and a like calculation of neutral oxygen vacancies was 0.8 eV off."}, "notes": ["The remaining notes are on the crystal's structure and ground state.", "The gap in r²SCAN+rVV10 is typically 20 to 30% too narrow, by our tests.", "With spin–orbit coupling a gap in r²SCAN+rVV10 is usually too narrow, so it needn't be nearer the real one than the gap without."], "caution": "Some of these results are doubtful; see the notes after them.", "structure": {"cell": {"a": 14.217, "b": 6.359, "c": 6.354, "beta": 116.51}, "sites": [["Mg", "4c", 0.1182, 0, 0.3837], ["Cd", "4c", 0.1219, 0.5252, 0.8632], ["Te", "2a", 0, 0.2572, 0], ["Te", "4c", 0.2498, 0.2652, 0.7406], ["Se", "2b", 0, 0.77, 0.5]], "relaxed_in": "r²SCAN+rVV10", "starting_structure": "a calculated one from the Open Quantum Materials Database"}, "values": {"host_band_gap_eV": 2.32, "stable_charges": [2, 0], "further_charges_may_be_stable": true, "transition_levels": [{"charges": "+2/0", "above_valence_band_eV": 1.11, "below_conduction_band_eV": 1.21}], "formation_energy_with_fermi_level_at_valence_band_top_eV": {"+2": -0.25, "0": 1.96}, "formation_energy_with_fermi_level_in_mid_gap_eV": 1.96, "growth_for_these_energies": {"favours_the_defect": "most", "chemical_potentials_from_elements_at_0_K_eV": {"Te": -1.03}, "in_equilibrium_with": ["the phases into which the crystal would decompose, in its place", "elemental Cd", "solid CdTe from the Materials Project"]}, "opposite_growth": {"chemical_potentials_from_elements_at_0_K_eV": {"Te": -0.09}, "in_equilibrium_with": ["the phases into which the crystal would decompose, in its place", "solid MgTe from the Materials Project", "solid MgTe₂ from the Materials Project"], "adds_to_formation_energy_eV": 0.94}}, "ground_state": {"method": "r²SCAN+rVV10", "program": "our DFT code", "energy_above_hull_meV_per_atom": 42, "magnetic_order": "none"}, "notes_on_the_results": {"notes": ["Charges from +2 to 0 were calculated, in a supercell of 48 atoms whose images lie 11.9 Å apart. There, at one mean-value k-point, away from Γ, VASP relaxed eight defect structures with PBEsol, and then, with r²SCAN+rVV10, the best at each charge that the defect held. A relaxation stops, often at its first step in the second functional, once it is predicted to gain under 4 meV more in the first or 8 meV in the second, and that gain is counted. One that runs out of steps may have up to 50 meV left. The size correction (after Kumagai and Oba) uses a static permittivity of 8.5 to 8.6 by axis. Of two sites it is on the one that is lowest at a charge of +2, by 0.20 eV in PBEsol. Its other charges were started only there, and on another site its levels may differ.", "Aligned by the mean electrostatic potential, HSE06's valence-band top lies 0.26 eV below r²SCAN+rVV10's, and its conduction-band bottom 0.12 eV above r²SCAN+rVV10's, whose gap is 1.95 eV with the supercell's settings. These values leave out spin–orbit coupling, which narrows the ground state's gap by 0.20 eV. Unless it is said below, a deep level stays put while those edges move, so its depth changes by that edge's shift.", "The level (+2/0) takes more than one electron at once (negative U), and there the charge +1 lies 0.31 eV higher with its electron self-trapped (and its self-interaction taken out).", "At a charge of +2, its 2 nearest Mg (at first 2.79 Å away) move about 0.7 Å outwards, and its 2 nearest Cd (at first 2.83 Å away) move about 0.7 Å outwards. At a charge of 0, its 2 nearest Mg (at first 2.79 Å away) move about 0.45 Å outwards, and its 2 nearest Cd (at first 2.83 Å away) move about 0.8 Å inwards.", "These energies put the crystal 42 meV per atom above its competing phases of other formulas, so it is taken as level with them, which narrows the chemical potentials' range or fixes them.", "The following capture's numbers are only for information, and aren't settled, since one of its two states is never stable. At a charge of +1 the defect can capture a hole from the valence-band top, which frees 1.41 eV. The atoms then move, by 13.4 amu^½ Å in mass-weighted distance, and give 1.06 eV to phonons, so the emission peaks at 0.36 eV. Of that relaxation, 0.12 eV is the correction for the cell's size, mostly for the ions' polarisation beyond it. The motion and its forces are only those within the cell. By the forces that set off that motion, the phonons' mean energy is 11 meV, and so the Huang–Rhys factor is 94. That makes the band 0.26 eV wide at half its height in the cold, and 0.56 eV at 300 K. The two states' parabolas cross 0.03 eV up, which is the classical barrier to capture without light. Any error in HSE06's gap passes into these energies. This capture is at the level (+2/+1), 1.41 eV above the valence-band top and 0.91 eV below the conduction-band bottom. That isn't among the levels above, since the state at a charge of +1 misses being stable by 0.31 eV where it comes nearest. In that state the electron traps itself. 42% of its orbital is on one Cd, with 23% in all on two Te and 10% on one Se nearby. The Cd's bond to Se, of 2.59 Å, lengthens by 0.18 Å, and its 2 bonds to Te, of 2.74 Å, lengthen by 0.18 Å. The Cd moves 1.13 Å relative to those neighbours.", "No run was made at a negative charge, since the search stops where PBEsol shows no level of the defect's own for more electrons, so such a state isn't ruled out.", "A separate search, for the crystal's doping limits, found this defect lower, with a formation energy at the valence-band top of 4.13 eV at a charge of −1 and 6.34 eV at −2, though perhaps on another site. So a stable charge or a level may be missing or wrong here.", "With the Fermi level at the valence-band top, the formation energy is 1.16 eV at a charge of +1. By these runs that charge is never stable.", "With the Fermi level less than 0.13 eV above the valence-band top its energy is below zero, so it would form until it had pushed the Fermi level back."]}, "run_times": {"this_property": ["Our DFT code, r²SCAN single point, 2 runs (8 atoms): 16 s (32 k-points) and 25 s (147 k-points) on 4 vCPUs (Intel Xeon).", "Our DFT code, r²SCAN single point with band energies, 2 runs (8 atoms, 32 k-points): 8 s (bands at 5 k-points) and 28 s (bands at 85 k-points) on 4 vCPUs (Intel Xeon 6975P-C).", "Our DFT code, HSE06 single point (8 atoms, 32 k-points): 58 s on 16 vCPUs (AMD EPYC).", "Our DFT code, r²SCAN single point with band energies (8 atoms, 75 k-points, bands at 4 k-points): 17 s on 4 vCPUs (AMD EPYC).", "Our DFT code, r²SCAN DFPT Γ-point phonons, permittivity and Born charges with their ground state (8 atoms, 60 k-points, 6×6×6 k-mesh for the density and further k-points of its own for the field's response): 1.8 min on 16 vCPUs (AMD EPYC).", "pydefect, finite-size charge corrections, 10 runs: 2 to 3 s each on 4 vCPUs (AMD EPYC), summing to 25 s.", "Its runs, timed or not, include those on the perfect crystal, and any on an element, but not those behind its hull of competing phases."]}}